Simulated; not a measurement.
{"formula": "ZrIr2Zn", "space_group": "P4/mmm", "property": "orbital make-up of the electronic states", "method": {"name": "r²SCAN, with Löwdin's projections of the states", "program": "our DFT code", "known_error": "In our tests on 61 crystals, our DFT code and VASP agreed within 0.05 eV on a centre and 1 point on a share nine times in ten, but another choice of orbitals often changes a share by 10 to 60% of itself, and typically moves a centre by 0.1 eV, or by 0.3 for an early metal's d and 0.7 for a metal's p."}, "notes": ["Our DFT code projects the states on free atoms' orbitals, made orthogonal by Löwdin's method, and our own script averages over energy, so counts and shares are approximate.", "A shell's centre is the mean energy of the middle 80% of its filled states, over all its element's atoms, and its marks are the means around their 10% and 90% points. Its count includes its share of the bonds, so a formally empty shell has one too.", "In our tests against measurement (in arXiv:1505.05245 and arXiv:2007.11150), r²SCAN put the d states of Zn and Cd 1.6 to 3.2 eV too high.", "Energies are from the Fermi level, and states are counted down to −12 eV, or −17 for Zr 4d and Zn 3d. A shell may have gaps between its marks, so its centre is a mean and needn't be a level. Weight in a distant band can pull a mark far out, and the centre too.", "Densities of states are of both spins, and are converged to about 5%, except beside narrow peaks and in dips. Those at the Fermi level are averaged over about 0.1 eV, so beside a steep edge they take in its tail.", "The rest of the states lies in shells that aren't named, such as most elements' outer s, or in no orbital, as between the atoms. Most metals' empty p shells aren't projected on, so their neighbours' counts and shares take in part of that weight.", "These states are calculated without spin–orbit coupling, which would split Ir 5d."], "values": {"filled_shells": {"Zr 4d": {"electrons_per_atom": 3.0, "centre_eV": -3.49, "lower_mark_eV": -5.6, "upper_mark_eV": -1.4}, "Ir 5d": {"electrons_per_atom": 8.2, "centre_eV": -3.08, "lower_mark_eV": -5.2, "upper_mark_eV": -1.4}, "Zn 3d": {"electrons_per_atom": 10.0, "centre_eV": -7.45, "lower_mark_eV": -7.7, "upper_mark_eV": -6.5}}, "states_at_the_fermi_level_per_eV_per_atom": 0.4, "mean_states_per_eV_per_atom_in_ranges_from_the_fermi_level": {"−1.5 to 0 eV": 0.45, "−0.3 to 0 eV": 0.27, "0 to 0.3 eV": 0.37, "0 to 1.5 eV": 0.51}, "shares_at_the_fermi_level_percent": {"Ir 5d": 73, "Zr 4d": 10, "the rest": 16}, "states_at_the_fermi_level_per_eV_per_atom_of_its_element": {"Zr 4d": 0.16, "Ir 5d": 0.58, "Zn 3d": 0.005}}, "structure": {"cell": {"a": 3.243, "c": 5.97}, "sites": [["Zr", "1a", 0, 0, 0], ["Ir", "2h", 0.5, 0.5, 0.2634], ["Zn", "1b", 0, 0, 0.5]], "relaxed_in": "r²SCAN", "starting_structure": "a calculated one from the Open Quantum Materials Database"}, "ground_state": {"method": "r²SCAN", "program": "our DFT code", "energy_above_hull_meV_per_atom": 37, "magnetic_order": "none"}, "notes_on_the_results": {"notes": ["Within 1.5 eV of the Fermi level the density of states, per eV and atom and averaged over about 0.1 eV, is highest (1.06) at the lower end of that range. Within 1.5 eV of the Fermi level it is lowest (0.21) at −0.30 eV.", "The remaining notes are on the crystal's structure and ground state.", "The crystal lies 37 meV per atom above another structure of this formula, one from the Materials Project in space group Fm-3m."]}, "run_times": {"this_property": ["Our DFT code, r²SCAN single point with density of states (4 atoms, 726 k-points, 4,400-point k-mesh for the density of states): 24 s on 4 vCPUs (Intel Xeon)."]}}